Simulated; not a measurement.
{"series": "The ions of Ru(Me-amd)ₙ(CO), in the gas", "what_changes": "the number of Me-amd ligands, n", "about": "These values are gathered from the members' own records, and the series may have further members that aren't given here. A pair of members is compared in the methods that have both. The methods disagree on it if two put it in opposite orders, each by more than any stated margin, and it's otherwise too close to tell if one is within that margin. Signs are counted likewise. A percentage is null where the mean size is within the margin. Agreement between methods doesn't show that they're right.", "quantities": [{"quantity": "the vertical ionisation energy, in eV", "methods_and_checks": ["Single points in PySCF, in a triple-zeta basis with diffuse functions (quadruple zeta for CCSD(T)), on ωB97X-D3(BJ) structures, with a shared spin–orbit shift and, unless the value is vertical, zero-point energy. A member may never have been made. The check that follows covers only the members that are marked as within it. On 24 measured vertical ionisation energies of transition metals' compounds (d⁰ and d¹⁰ halides and oxides, metallocenes and two carbonyls), ωB97M-V is off by a mean of 0.22 eV (2.3%), which passes the limit of 5% that was set beforehand, as do its trends."], "members": [{"member": "Ru(CO)", "ωB97M-V": 7.68, "PBE0-D3(BJ)": 7.75, "r²SCAN-D4": 7.87, "B2GP-PLYP-D3(BJ)": 7.85, "CCSD(T)": 7.7}, {"member": "Ru(Me-amd)(CO)", "ωB97M-V": 6.79, "PBE0-D3(BJ)": 6.69, "r²SCAN-D4": 6.61, "B2GP-PLYP-D3(BJ)": 6.89}, {"member": "Ru(Me-amd)2(CO)", "ωB97M-V": 6.73, "PBE0-D3(BJ)": 6.39, "r²SCAN-D4": 6.17, "B2GP-PLYP-D3(BJ)": 6.45}], "agreement": {"margin": 0.05, "all methods": {"on_each_member's_sign": {"agree": 3, "disagree": 0}, "on_each_pair's_order": {"agree": 3, "disagree": 0}}, "PBE0-D3(BJ) against ωB97M-V": {"on_each_member's_sign": {"agree": 3, "disagree": 0}, "on_each_pair's_order": {"agree": 3, "disagree": 0}, "mean_difference": -0.123, "mean_absolute_difference_as_percent_of_the_mean_size": 2.4, "mean_absolute_difference_in_changes_between_members_as_percent_of_their_mean_size": 43.2}, "r²SCAN-D4 against ωB97M-V": {"on_each_member's_sign": {"agree": 3, "disagree": 0}, "on_each_pair's_order": {"agree": 3, "disagree": 0}, "mean_difference": -0.183, "mean_absolute_difference_as_percent_of_the_mean_size": 4.4, "mean_absolute_difference_in_changes_between_members_as_percent_of_their_mean_size": 78.9}, "B2GP-PLYP-D3(BJ) against ωB97M-V": {"on_each_member's_sign": {"agree": 3, "disagree": 0}, "on_each_pair's_order": {"agree": 3, "disagree": 0}, "mean_difference": -0.00333, "mean_absolute_difference_as_percent_of_the_mean_size": 2.6, "mean_absolute_difference_in_changes_between_members_as_percent_of_their_mean_size": 47.4}}}, {"quantity": "the adiabatic ionisation energy, in eV", "methods_and_checks": ["Single points in PySCF, in a triple-zeta basis with diffuse functions (quadruple zeta for CCSD(T)), on ωB97X-D3(BJ) structures, with a shared spin–orbit shift and, unless the value is vertical, zero-point energy. A member may never have been made. Each ion has the lowest form that any start reached. Other isomers weren't searched for, and may lie lower. The check that follows covers only the members that are marked as within it. On 23 measured adiabatic ionisation energies of transition metals' compounds (small oxides, carbonyls, Cp compounds and three monofluorides), ωB97M-V is off by a mean of 0.22 eV (2.9%), which passes the limit of 5% that was set beforehand, as do its trends."], "members": [{"member": "Ru(CO)", "ωB97M-V": 7.4, "PBE0-D3(BJ)": 7.59, "r²SCAN-D4": 7.8, "B2GP-PLYP-D3(BJ)": 7.68, "CCSD(T)": 7.53}, {"member": "Ru(Me-amd)(CO)", "ωB97M-V": 6.45, "PBE0-D3(BJ)": 6.42, "r²SCAN-D4": 6.41, "B2GP-PLYP-D3(BJ)": 6.57}, {"member": "Ru(Me-amd)2(CO)", "ωB97M-V": 6.44, "PBE0-D3(BJ)": 6.23, "r²SCAN-D4": 6.08, "B2GP-PLYP-D3(BJ)": 6.45}], "agreement": {"margin": 0.05, "all methods": {"on_each_member's_sign": {"agree": 3, "disagree": 0}, "on_each_pair's_order": {"agree": 2, "disagree": 0, "too_close_to_tell": 1}}, "PBE0-D3(BJ) against ωB97M-V": {"on_each_member's_sign": {"agree": 3, "disagree": 0}, "on_each_pair's_order": {"agree": 2, "disagree": 0, "too_close_to_tell": 1}, "mean_difference": -0.0167, "mean_absolute_difference_as_percent_of_the_mean_size": 2.1, "mean_absolute_difference_in_changes_between_members_as_percent_of_their_mean_size": 41.7}, "r²SCAN-D4 against ωB97M-V": {"on_each_member's_sign": {"agree": 3, "disagree": 0}, "on_each_pair's_order": {"agree": 2, "disagree": 0, "too_close_to_tell": 1}, "mean_difference": 0.0, "mean_absolute_difference_as_percent_of_the_mean_size": 3.9, "mean_absolute_difference_in_changes_between_members_as_percent_of_their_mean_size": 79.2}, "B2GP-PLYP-D3(BJ) against ωB97M-V": {"on_each_member's_sign": {"agree": 3, "disagree": 0}, "on_each_pair's_order": {"agree": 2, "disagree": 0, "too_close_to_tell": 1}, "mean_difference": 0.137, "mean_absolute_difference_as_percent_of_the_mean_size": 2.0, "mean_absolute_difference_in_changes_between_members_as_percent_of_their_mean_size": 28.1}}}, {"quantity": "the adiabatic electron affinity, in eV", "methods_and_checks": ["Single points in PySCF, in a triple-zeta basis with diffuse functions (quadruple zeta for CCSD(T)), on ωB97X-D3(BJ) structures, with a shared spin–orbit shift and, unless the value is vertical, zero-point energy. A member may never have been made. Each ion has the lowest form that any start reached. Other isomers weren't searched for, and may lie lower. The check that follows covers only the members that are marked as within it. On 36 measured adiabatic electron affinities of transition metals' compounds (mostly oxides and carbonyls, with only two halides), ωB97M-V is off by a mean of 0.20 eV (9.8%), which passes the limit of 12% that was set beforehand, as do its trends."], "members": [{"member": "Ru(CO)", "note": "ωB97M-V is 0.42 eV from CCSD(T) for this value, so the main value is unsure. In the reference determinant of CCSD(T), Ru(CO)⁻ is a mixture of spins (⟨S²⟩ is 1.14, against 0.75 for a pure doublet), which makes CCSD(T) and B2GP-PLYP-D3(BJ) less sure.", "ωB97M-V": 0.92, "PBE0-D3(BJ)": 1.03, "r²SCAN-D4": 1.2, "B2GP-PLYP-D3(BJ)": 1.07, "CCSD(T)": 1.33}, {"member": "Ru(Me-amd)(CO)", "ωB97M-V": 0.9, "PBE0-D3(BJ)": 0.95, "r²SCAN-D4": 1.12, "B2GP-PLYP-D3(BJ)": 1.16}, {"member": "Ru(Me-amd)2(CO)", "note": "Ru(Me-amd)2(CO)⁻ has 1 stretched or broken Ru–N bond (4.30 Å). So this value isn't comparable with an intact ion's.", "ωB97M-V": 0.85, "PBE0-D3(BJ)": 0.79, "r²SCAN-D4": 0.89, "B2GP-PLYP-D3(BJ)": 0.95}], "agreement": {"margin": 0.05, "all methods": {"on_each_member's_sign": {"agree": 3, "disagree": 0}, "on_each_pair's_order": {"agree": 1, "disagree": 1, "too_close_to_tell": 1}}, "PBE0-D3(BJ) against ωB97M-V": {"on_each_member's_sign": {"agree": 3, "disagree": 0}, "on_each_pair's_order": {"agree": 1, "disagree": 0, "too_close_to_tell": 2}, "mean_difference": 0.0333, "mean_absolute_difference_as_percent_of_the_mean_size": 8.2, "mean_absolute_difference_in_changes_between_members_as_percent_of_their_mean_size": null}, "r²SCAN-D4 against ωB97M-V": {"on_each_member's_sign": {"agree": 3, "disagree": 0}, "on_each_pair's_order": {"agree": 1, "disagree": 0, "too_close_to_tell": 2}, "mean_difference": 0.18, "mean_absolute_difference_as_percent_of_the_mean_size": 20.2, "mean_absolute_difference_in_changes_between_members_as_percent_of_their_mean_size": null}, "B2GP-PLYP-D3(BJ) against ωB97M-V": {"on_each_member's_sign": {"agree": 3, "disagree": 0}, "on_each_pair's_order": {"agree": 1, "disagree": 0, "too_close_to_tell": 2}, "mean_difference": 0.17, "mean_absolute_difference_as_percent_of_the_mean_size": 19.1, "mean_absolute_difference_in_changes_between_members_as_percent_of_their_mean_size": null}}}, {"quantity": "the peak of the total cross section for ionisation by electrons, in Å²", "methods_and_checks": ["The binary-encounter-Bethe (BEB) model, on PySCF's Hartree–Fock orbitals with its threshold moved to DFT's ionisation energy, or on G₀W₀'s levels from ωB97X-D3(BJ). Both have core potentials beyond Ne. On 1 measured peak cross section of a transition metal's compound, BEB on Hartree–Fock's levels is off by 0.30 Å² (2.0%), but that is too few to judge."], "members": [{"member": "Ru(CO)", "BEB on Hartree–Fock's levels": 9.43, "BEB on G₀W₀'s levels": 11.1}, {"member": "Ru(Me-amd)(CO)", "BEB on Hartree–Fock's levels": 22.8, "BEB on G₀W₀'s levels": 26.9}, {"member": "Ru(Me-amd)2(CO)", "BEB on Hartree–Fock's levels": 36.3, "BEB on G₀W₀'s levels": 43.6}], "agreement": {"BEB on G₀W₀'s levels against BEB on Hartree–Fock's levels": {"on_each_member's_sign": {"agree": 3, "disagree": 0}, "on_each_pair's_order": {"agree": 3, "disagree": 0}, "mean_difference": 4.36, "mean_absolute_difference_as_percent_of_the_mean_size": 19.1, "mean_absolute_difference_in_changes_between_members_as_percent_of_their_mean_size": 21.0}}}, {"quantity": "the mean static electronic polarisability, in Å³", "methods_and_checks": ["ωB97M-V without its VV10 term, in PySCF, with all electrons in x2c-TZVPPall and diffuse functions. The polarisability is the electronic part alone, from the dipole in small static fields. The check that follows covers only the members that are marked as within it. On 16 measured polarisabilities (of hydrides, halides, three metallocenes and OsO4), ωB97M-V is off by a mean of 0.31 Å³ (3.6%), which passes the limit of 6% that was set beforehand, as do its trends."], "members": [{"member": "Ru(CO)", "ωB97M-V": 8.11}, {"member": "Ru(Me-amd)(CO)", "ωB97M-V": 18.1}, {"member": "Ru(Me-amd)2(CO)", "ωB97M-V": 27.4}]}]}